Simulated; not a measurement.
{"formula": "Pt15CuZn4", "space_group": "P4/mmm", "property": "orbital make-up of the electronic states", "method": {"name": "r²SCAN, with Löwdin's projections of the states", "program": "our DFT code", "known_error": "In our tests on 61 crystals, our DFT code and VASP agreed within 0.05 eV on a centre and 1 point on a share nine times in ten, but another choice of orbitals often changes a share by 10 to 60% of itself, and typically moves a centre by 0.1 eV, or by 0.3 for an early metal's d and 0.7 for a metal's p."}, "notes": ["Our DFT code projects the states on free atoms' orbitals, made orthogonal by Löwdin's method, and our own script averages over energy, so counts and shares are approximate.", "A shell's centre is the mean energy of the middle 80% of its filled states, over all its element's atoms, and its marks are the means around their 10% and 90% points. Its count includes its share of the bonds, so a formally empty shell has one too.", "In our tests against measurement (in arXiv:1505.05245 and arXiv:2007.11150), r²SCAN put the d states of Zn and Cd 1.6 to 3.2 eV too high.", "Energies are from the Fermi level, and states are counted down to −12 eV, or −17 for Zn 3d. A shell may have gaps between its marks, so its centre is a mean and needn't be a level. Weight in a distant band can pull a mark far out, and the centre too.", "Densities of states are of both spins, and are converged to about 5%, except beside narrow peaks and in dips. Those at the Fermi level are averaged over about 0.1 eV, so beside a steep edge they take in its tail.", "The rest of the states lies in shells that aren't named, such as most elements' outer s, or in no orbital, as between the atoms. Most metals' empty p shells aren't projected on, so their neighbours' counts and shares take in part of that weight.", "These states are calculated without spin–orbit coupling, which would split Pt 5d."], "values": {"filled_shells": {"Pt 5d": {"electrons_per_atom": 9.0, "centre_eV": -3.39, "lower_mark_eV": -6.1, "upper_mark_eV": -1.0}, "Cu 3d": {"electrons_per_atom": 9.7, "centre_eV": -2.45, "lower_mark_eV": -4.3, "upper_mark_eV": -1.0}, "Zn 3d": {"electrons_per_atom": 10.0, "centre_eV": -7.19, "lower_mark_eV": -7.5, "upper_mark_eV": -5.9}}, "states_at_the_fermi_level_per_eV_per_atom": 0.82, "mean_states_per_eV_per_atom_in_ranges_from_the_fermi_level": {"−1.5 to 0 eV": 1.02, "−0.3 to 0 eV": 0.71, "0 to 0.3 eV": 0.87, "0 to 1.5 eV": 0.39}, "shares_at_the_fermi_level_percent": {"Pt 5d": 77, "Cu 3d": 2, "the rest": 21}, "states_at_the_fermi_level_per_eV_per_atom_of_its_element": {"Pt 5d": 0.85, "Cu 3d": 0.27, "Zn 3d": 0.017}}, "structure": {"cell": {"a": 3.892, "c": 19.412}, "sites": [["Pt", "1a", 0, 0, 0], ["Pt", "2e", 0, 0.5, 0.5], ["Pt", "2g", 0, 0, 0.1988], ["Pt", "2g", 0, 0, 0.3994], ["Pt", "4i", 0, 0.5, 0.0988], ["Pt", "4i", 0, 0.5, 0.2993], ["Cu", "1c", 0.5, 0.5, 0], ["Zn", "2h", 0.5, 0.5, 0.1993], ["Zn", "2h", 0.5, 0.5, 0.4]], "relaxed_in": "r²SCAN", "starting_structure": "a calculated one from the Alexandria database"}, "ground_state": {"method": "r²SCAN", "program": "our DFT code", "energy_above_hull_meV_per_atom": 0, "magnetic_order": "none"}, "notes_on_the_results": {"notes": ["Within 1.5 eV of the Fermi level the density of states, per eV and atom and averaged over about 0.1 eV, is highest (1.65) at −1.20 eV. Within 1.5 eV of the Fermi level it is lowest (0.076) at the upper end of that range."]}, "run_times": {"this_property": ["Our DFT code, r²SCAN single point with density of states (20 atoms, 243 k-points, 1,156-point k-mesh for the density of states): 1.7 min on 16 vCPUs (Intel Xeon)."]}}